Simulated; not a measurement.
{"formula": "ErMn2", "space_group": "P6_3/mmc", "property": "electric field gradients and quadrupole couplings", "method": {"name": "r²SCAN", "program": "our DFT code", "known_error": "In our tests on 74 crystals, none a known magnet or with a U, 83 quadrupole couplings lay typically 10% from the measured ones, but small ones can be far off, and in four salts with nearly degenerate d orbitals Fe's Mössbauer splittings were mostly 1.6 to 3 times too large."}, "notes": ["The gradients are for atoms at rest. Vzz is the tensor's principal value of largest size. A coupling is the size of eQVzz/h, for the isotope's tabulated quadrupole moment Q (Stone, IAEA, INDC(NDS)-0833, 2021). A site's number counts its element's sites in the structure's order.", "In our tests on five metals of lanthanides with 4f in the core, each relaxed in both codes, our DFT code's and VASP's gradients at atoms other than the lanthanide and Pt differed by up to a quarter, and small ones and their asymmetries by more.", "Any hyperfine field from the 4f moments of Er is left out.", "The remaining notes are on the crystal's structure and ground state.", "A real form can lie above another if it is made at high pressure or temperature. DFT can also misrank two forms, as r²SCAN puts rutile above anatase, and hcp Co above bcc.", "Er is calculated as trivalent, with its 4f electrons held in the core, so their moment and levels are left out. Its PAW file is pslibrary's, regenerated with an added f projector that was set by agreement with VASP.", "r²SCAN can give a metal moments that are too large, or that the real one lacks, and can choose the wrong order.", "r²SCAN's large moments on Mn made several metals' volumes over 5% too large in our tests."], "caution": "The crystal's structure or ground state is in some doubt; see the notes after the results.", "structure": {"cell": {"a": 5.479, "c": 8.979}, "sites": [["Er", "4f", "1/3", "2/3", 0.0622], ["Mn", "2a", 0, 0, 0], ["Mn", "6h", 0.8322, 0.6644, 0.25]], "relaxed_in": "r²SCAN", "starting_structure": "a measured one from the Crystallography Open Database"}, "values": {"sites": {"Er": {"Vzz_1e21_V_per_m2": null}, "Mn1": {"Vzz_1e21_V_per_m2": -1.85, "asymmetry": 0.23, "Vzz_axis": "along c", "isotope": "55Mn", "quadrupole_coupling_size_MHz": 14.8, "highest_NQR_line_MHz": 4.38}, "Mn2": {"Vzz_1e21_V_per_m2": -1.94, "asymmetry": 0.72, "Vzz_axis": "at right angles to c", "isotope": "55Mn", "quadrupole_coupling_size_MHz": 15.4, "highest_NQR_line_MHz": 4.28}}}, "ground_state": {"method": "r²SCAN", "program": "our DFT code", "energy_above_hull_meV_per_atom": 11, "magnetic_order_without_4f_moments": "antiferromagnetic"}, "notes_on_the_results": {"notes": ["In 10²¹ V/m², Vzz comes out as −4.01 (asymmetry 0.33) at Er. That isn't given as a value, since the 4f electrons are frozen as a round shell, which leaves out their own gradient.", "By Löwdin's projections, Mn1's d orbitals hold 5.53 electrons, and dxy + dx²−y² − (dxz + dyz)/2 − dz² is −0.04, with z along the axis of Vzz; Mn2's d orbitals hold 5.51 electrons, and dxy + dx²−y² − (dxz + dyz)/2 − dz² is −0.06, with z along the axis of Vzz. These counts move charge from anions to cations, so they compare only between sites with like neighbours, and to about 0.03 electron. A positive imbalance makes Vzz more positive, but uneven p orbitals, which aren't counted, often outweigh it.", "The gradients are those of the magnetic state, whose order, uneven filling of the orbitals or slight distortion can give a site a gradient or an asymmetry that the structure's symmetry forbids. Where it makes a site's atoms differ, the largest is given. Vzz runs from −1.94 to −1.66 at Mn2. An NQR line leaves out the hyperfine field of that order, which would split it.", "The remaining notes are on the crystal's structure and ground state.", "Its volume ends 12% larger than in the measured structure from which it began, which is beyond the usual error.", "The crystal lies 11 meV per atom above another structure of this formula, one from the Materials Project in space group Fd-3m.", "A non-collinear magnetic order, of which none was calculated, is likely to be lower.", "In its magnetic order, a distortion strains the crystal by up to 0.5% and shifts atoms by up to 0.10 Å, which is averaged out in the structure that is given."]}, "run_times": {"this_property": ["Our DFT code, r²SCAN single point with electric field gradients, 2 runs (24 atoms, spin-polarised): 3.8 min (192 k-points) and 11 min (400 k-points) on 16 vCPUs.", "Our DFT code, r²SCAN single point (24 atoms, 300 k-points, spin-polarised): 9.0 min on 16 vCPUs (Intel Xeon).", "Together these used 6.5 vCPU-hours."]}}